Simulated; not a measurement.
{"step": "AlClF* → AlF* + Cl*", "face": "IrAl(110)", "about": "Part of a network of reactions for the thermal atomic layer deposition of IrAl on itself. The slab was cut from the crystal at rev-vdW-DF2's lattice (a = 3.006 Å), and is 6.5 Å thick, with its lowest 50% of atoms held and Al and Ir outermost. In rev-vdW-DF2 it had the lowest surface energy, by only 1 to 3%, of 8 endings of 5 low-index faces that aren't polar, each in its smallest cell, at chemical potentials midway between those of the film's equilibria with its two neighbouring solids. In rev-vdW-DF2's tests of this slab with Cl, CO and an adatom, a finer k-mesh than the energies' moved an energy of adsorption by up to 0.04 eV (2.2%), a wider cell (where the site was the same) by 0.02 eV (1.0%), and more held layers by 0.08 eV (4.1%), where the percentages are of those energies' mean size.", "method": "Plane-wave PAW DFT in our DFT code. rev-vdW-DF2 made the structures and vibrations, from starts that learned potentials proposed, and r²SCAN+rVV10, optB88-vdW and RPBE are single points on those structures. optB88-vdW is close kin to rev-vdW-DF2, so their agreement shows little, and RPBE has no dispersion, so it binds large fragments too weakly. A star marks what is adsorbed. Each fragment is alone in its cell on a clean face, where a film that grows is crowded and rough. Energies are electronic, with no zero-point energy unless they say so. The slab is Al32Ir32, with its lowest 32 atoms held, in a cell of 1.02 nm² by 22.5 Å, with a dipole correction. Its k-mesh is 2×2 shifted for structures and 3×3 for energies, which are extrapolated from a Gaussian smearing of 0.2 eV. Each energy had a search for lower electronic states. rev-vdW-DF2's also tested for a magnet, and the other methods have spin only where it found one. Wavenumbers are with the slab held still, so by the reduced mass the stretch of a bond to one of its atoms is too low, by up to about half where that atom is much the lighter. Reactants and products are each at their lowest found, and apart, from runs that aren't among those timed here. Atoms count as bonded within 1.22 times the sum of their covalent radii plus 0.1 Å, and hollows of different stacking aren't told apart.", "search": "The learned potential PET-MAD began 18 scans and 40 guesses with the bonds half made, and refined the lowest, which it also tried at 24 other places. Another learned potential climbed from 32 copies of the lowest tops. DFT tried 2 of the lowest paths, and a lower one may exist. Moves between sites and conformers are taken to be faster than the step. One calculator jumped between all these structures, which is the likely cause of any warning on its trajectory's energy.", "known_errors": ["Against 15 barriers of small molecules on Ru, Rh, Ir and NiAl, derived from measurements (three are those of functionals that match molecular beams, one of them RPBE), the mean absolute error was 0.41 eV (46% of the mean size) in rev-vdW-DF2, 0.50 (55%) in r²SCAN+rVV10, 0.35 (39%) in optB88-vdW and 0.16 (18%) in RPBE. On average rev-vdW-DF2 put the 7 from the gas 0.56 eV (77%) too low, the 5 splittings on the surface 0.29 eV (31%) too low and the 3 recombinations 0.28 eV (22%) too high. In rev-vdW-DF2, 29 differences between them of over 0.2 eV (0.87 on average) were 58% off, and 86% had the right sign. So rev-vdW-DF2 missed our pass mark (0.2 eV and 25%, with differences under 50% off and 85% right in sign). RPBE met it. Trends between faces are barely tested. No measured case had a halogen, a precursor or a large ligand, or was on Mo or a silicide.", "In all 26 whole reactions that were checked against tabulated enthalpies (of metal halides, carbonyls and RuO₄), all four methods put the way from the gaseous precursor to the film too far uphill, by a mean 1.6 to 1.9 eV a molecule (47% to 57% of the mean size). Their spread doesn't show this error, and how it's shared among the steps is unknown.", "A random 162 steps were searched again on PET-MAD alone, about three times as hard and from another seed. In rev-vdW-DF2 its top was over 0.1 eV lower (about 14% of a typical barrier) in 24, and that much higher in 11. Only 10 of the lower ones were converged saddles that lead to the products, and those were at most 0.5 eV lower.", "As a test of the program alone, VASP made r²SCAN+rVV10 single points on the same structures for 1099 steps of smaller fragments without spin. Its barriers differed from our DFT code's by a mean 0.004 eV (0.6% of their mean size), and by at most 0.03."], "outcome": "The top is a saddle that was converged on DFT's forces, with a negative curvature along its mode. DFT relaxations from its two sides gave the structures before and after it. Those could stop at 0.05 eV/Å, so either may be a shelf and no true minimum.", "top_above_the_reactants_eV": {"rev-vdW-DF2": 0.41, "r²SCAN+rVV10": 0.41, "optB88-vdW": 0.48, "RPBE": 0.5, "range": "0.09 eV, 20% of their mean size (0.07 eV without RPBE)"}, "reaction_energy_eV": {"rev-vdW-DF2": 0.26, "r²SCAN+rVV10": 0.24, "optB88-vdW": 0.36, "RPBE": 0.36, "range": "0.12 eV, 39% of their mean size (0.12 eV without RPBE)", "signs": "agree"}, "rates": {"about": "By transition-state theory, at kT/h over the highest in free energy of the top and the two sides, with no tunnelling, diffusion or count of equivalent paths. Where two fragments meet, a constant is per site, and is to be multiplied by both coverages. The adsorbate's atoms vibrate harmonically on a rigid slab, with imaginary modes and those under 50 cm⁻¹ raised to that, which understates the entropy of what is loosely bound.", "°C": [200, 300, 400], "forward": {"rev-vdW-DF2_zero_point_change_to_the_top_eV": -0.02, "rev-vdW-DF2_prefactor_over_the_top_at_300_°C_per_s": "4.9e+12", "log10_rate_constant_per_s": {"rev-vdW-DF2": [8.4, 9.2, 9.8], "r²SCAN+rVV10": [8.4, 9.2, 9.8], "optB88-vdW": [7.8, 8.6, 9.3], "RPBE": [7.5, 8.4, 9.1], "range": [0.9, 0.8, 0.7], "range_without_RPBE": [0.6, 0.6, 0.5]}}, "backward": {"rev-vdW-DF2_zero_point_change_to_the_top_eV": -0.01, "rev-vdW-DF2_prefactor_over_the_top_at_300_°C_per_s": "1.8e+12", "log10_rate_constant_per_s": {"rev-vdW-DF2": [10.7, 11.0, 11.2], "r²SCAN+rVV10": [10.5, 10.8, 11.1], "optB88-vdW": [11.1, 11.3, 11.4], "RPBE": [10.8, 11.1, 11.3], "range": [0.6, 0.5, 0.3], "range_without_RPBE": [0.6, 0.5, 0.3]}}}, "in_rev-vdW-DF2": {"apart": {"AlClF*": "Al to 2 Al and 2 Ir; F to 1 Al", "AlF*": "Al to 2 Al and 2 Ir", "Cl*": "Cl to 2 Al and 1 Ir"}, "along_the_path": {"before": {"eV_against_the_top_on_the_structures_mesh": -0.29, "parting_Al1–Cl2_Å": 2.23, "bonded": "Al to 2 Al and 2 Ir; Cl to 1 Al"}, "top": {"eV_against_the_top_on_the_structures_mesh": 0.0, "parting_Al1–Cl2_Å": 2.66, "bonded": "Al to 2 Al and 2 Ir; Cl to 1 Al"}, "after": {"eV_against_the_top_on_the_structures_mesh": -0.12, "parting_Al1–Cl2_Å": 3.33, "bonded": "Al to 2 Al and 2 Ir; Cl to 1 Al and 1 Ir"}}, "at_the_top": {"bonds_to_the_slab_Å": {"Al1–Ir(s)": [2.46, 2.52], "Al1–Al(s)": [2.74, 3.05], "Cl2–Al(s)": [2.4]}, "own_bonds_Å": {"Al1–Cl2": 2.66, "Al1–F3": 1.66}, "bader_charge_e": 0.5, "bader_charges_e": {"Al1": 2.1, "Cl2": -0.73, "F3": -0.87}, "work_function_eV": {"clean": 5.22, "with_it": 5.72}, "d_band_centre_of_the_bonded_atoms_when_clean_eV": -1.69, "largest_move_of_a_slab_atom_Å": 0.15, "wavenumbers_cm-1": "102i 76 87 98 155 188 218 258 830", "structure_Å": "Al1 0.00 0.00 1.81; Cl2 2.38 -1.15 2.12; F3 -0.34 0.20 3.42; Al(s) -2.03 1.32 -0.05; Al(s) 1.50 -1.25 -0.11; Ir(s) -1.10 -1.15 -0.14; Ir(s) 0.61 1.30 -0.19"}}, "run_times": ["a search for a fragment's poses with the learned potential PET-MAD (67 atoms): 245 s on 16 vCPUs (Intel Xeon).", "a search for a step's saddles with the learned potential PET-MAD (67 atoms): 196 s on 16 vCPUs (AMD EPYC).", "rev-vdW-DF2 search for a saddle and its ends in our DFT code, with the learned potential PET-MAD choosing the steps (67 atoms): 453 s on 16 vCPUs (Intel Xeon).", "rev-vdW-DF2 relaxation of a slab in our DFT code (64 atoms): 18 s on 16 vCPUs (AMD EPYC).", "rev-vdW-DF2 single point on a slab in our DFT code, with a search for lower electronic states, 3 runs (64 to 67 atoms): 18 to 876 s each on 16 vCPUs (AMD EPYC, Intel Xeon).", "r²SCAN+rVV10 single point on a slab in our DFT code, with a search for lower electronic states, 2 runs (64 to 67 atoms): 67 to 80 s each on 16 vCPUs (AMD EPYC).", "optB88-vdW single point on a slab in our DFT code, with a search for lower electronic states, 2 runs (64 to 67 atoms): 24 to 43 s each on 16 vCPUs (AMD EPYC, Intel Xeon).", "RPBE single point on a slab in our DFT code, with a search for lower electronic states, 2 runs (64 to 67 atoms): 18 to 68 s each on 16 vCPUs (AMD EPYC, Intel Xeon).", "searches for saddles and their ends with a learned potential, and not DFT (67 atoms): 5 s on one shared H100.", "rev-vdW-DF2 force constants of an adsorbate by finite differences in our DFT code (67 atoms): 415 s on 16 vCPUs (Intel Xeon)."]}